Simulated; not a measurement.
{"film": "amorphous La₂Hf₂O₇", "guest": "V", "charge": "+4", "method": "Plane-wave PAW DFT in our DFT code, at Γ, in fixed periodic cells with one added atom of the guest. Many starts were proposed by a learned potential, and r²SCAN found every structure here, with a cutoff of 330 eV, coarse grids and a held total spin. Energies are single points at those structures, with a free spin and the program's search for lower electronic states, in r²SCAN, r²SCAN+rVV10 and PBEsol at 570 eV, and in HSE06 and DD-PBE0 at 510 eV. (The cutoffs are smooth, and the program's warnings quote their upper ends, 10% higher.) Another method may prefer another site, spin or path than r²SCAN's. DD-PBE0 is PBE0 with 1/ε∞ of exact exchange, here 0.24. A full shell with a wide gap was tested for a magnetic state only in r²SCAN. There is no spin–orbit coupling, and no thermal or zero-point term. A cell's highest filled and lowest empty Kohn–Sham levels are given where they lie at the guest, shifted for its images, which can put them outside the gap.", "cells": "The film is modelled by 6 periodic cells, with no surface, which were chosen from 8 for a low energy and a wide gap. First the learned potential PET-MAD-S 1.6 quenched them from the melt at a median rate of about 80 K/ps, with springs to keep hot anions from pairing. r²SCAN, in an earlier build of our DFT code, then aged each by keeping whichever of over 100 local disturbances lowered it, and r²SCAN+rVV10 relaxed it to zero stress. This record uses 2 of them.", "check_against_measurements": "This film and charge haven't been checked. In the method's main check, which it missed, singly charged ions' barriers in SiO₂ and As₂Se₃ were about a quarter too low. Six looser comparisons were from 56% too low to 31% too high, and four disputed or doubtful measurements were missed by factors of 2 to 9.", "known_errors": "Cells' barriers scatter by a median 21% of their mean. A missed chain leaves a barrier too high, and a missed site too low. Searched twice as hard from another seed, 11 barriers under 2.8 eV moved by a mean of 7% (37% at worst). Higher ones are usually too high: 11 moved by a mean of 12% (39% at worst), mostly downwards. The RPA, at r²SCAN's structures, differed from 113 full shells' barriers by a mean of 4%, and VASP's r²SCAN from 14 barriers by 1%. In cells four times as large, 9 barriers at charge +1 moved by a mean of 1.4%, and 3 other saddles weren't found again. Real films have rarer and deeper traps, and other defects, than a few small cells do.", "film_alone": {"atoms_in_a_cell": {"Hf": 20, "La": 20, "O": 70}, "density_g_per_cm3": 7.73, "r²SCAN_permittivity_at_Γ_as_a_median_of_three_cells": {"static": 21.91, "optical": 4.13}, "gap_at_Γ_eV": {"r²SCAN": 4.1, "r²SCAN+rVV10": 4.03, "PBEsol": 3.6, "HSE06": 5.19, "DD-PBE0": 5.84}}, "definitions": "A cell's barrier is the highest top on the lowest chain of hops found that takes the guest from its lowest site to a site at least 10 Å away, and counts from the lowest site. The search, in r²SCAN, pulled the guest from the low sites in many directions, ran elastic bands between some of them, converged the saddles that mattered, and relaxed to both sides of each. The other methods were run only at the first site and r²SCAN's one or two highest tops, so they can miss their own highest. It's that atom's own barrier, with no field and no other defect. The charge is the whole cell's, and the barrier has no correction for its images. The film's strain energy is that of its atoms as they stand, with the guest taken away, over the untouched film. Its lasting change compares the last site with the first, each emptied and relaxed. Two of the film's atoms count as bonded up to 0.33 Å over their covalent radii's sum, unless both are Si, Ge, B or P and they share two or more N, O or C neighbours. A bond is listed as broken or made only if their distance also changes by over 0.5 Å, and a metal's contacts with metals, Si or Ge aren't listed.", "this_charge's_mean_energy_over_the_stablest_at_mid-gap_eV": {"r²SCAN": 0.01, "HSE06": 0.15}, "mean_barrier_eV": {"r²SCAN": 3.72, "r²SCAN+rVV10": 3.76, "PBEsol": 3.19, "HSE06": 3.64, "DD-PBE0": 3.67}, "methods_spread_percent_of_r²SCAN's": 15, "methods_agree_on_the_cells'_order": true, "rates": {"about": "log₁₀ of the rate a second of such a move, from each method's mean barrier, with an assumed prefactor of 10¹³ a second, no field, and the film and the charge unchanged. An error of 0.2 eV is 1.5 powers of ten at 400 °C.", "100 °C": {"r²SCAN": -37.2, "r²SCAN+rVV10": -37.8, "PBEsol": -30.1, "HSE06": -36.2, "DD-PBE0": -36.6, "r²SCAN's_slowest_and_fastest_cells": [-47.9, -26.6]}, "400 °C": {"r²SCAN": -14.9, "r²SCAN+rVV10": -15.2, "PBEsol": -10.9, "HSE06": -14.3, "DD-PBE0": -14.5, "r²SCAN's_slowest_and_fastest_cells": [-20.8, -8.9]}}, "by_cell": {"cell 1": {"search": "8 paths that a learned potential proposed, 202 pulls and 6 bands met 131 sites and 33 converged saddles, in 10,785 force calls, of which the last 4,858 gained little or nothing.", "barrier_eV": {"r²SCAN": 2.93, "r²SCAN+rVV10": 2.96, "PBEsol": 2.68, "HSE06": 2.93, "DD-PBE0": 2.94}, "r²SCAN": {"lowest_site": {"film's_bonds_changed": {"broken": {"Hf–O": 1, "La–O": 2}, "made": {"La–O": 2}}, "neighbours_Å": "O 1.72, O 1.76, O 1.81, O 1.82", "guest's_Bader_charge_e": 2.03, "cell's_moment_μB": 1.0, "guest's_Hirshfeld_moment_μB": 0.82, "highest_filled_level": {"over_the_film's_valence_edge_eV": 1.4, "share_on_the_guest": 0.63}, "lowest_empty_level": {"over_the_film's_valence_edge_eV": 2.47, "share_on_the_guest": 0.67}, "film's_strain_energy_eV": 9.63, "atoms_within_3.6_Å_of_the_guest_xyz": "O 1.32 1.11 -0.01; O -1.69 0.45 0.16; O 0.58 -0.87 1.48; O -0.11 -1.14 -1.42; Hf 2.52 0.13 1.75; La 1.46 -2.70 -0.40; La -0.50 3.19 0.16; La -2.48 -0.83 -2.15; O -0.12 2.68 -2.20"}, "highest_top": {"distance_from_the_lowest_site_Å": 4.1, "film's_bonds_changed_since_then": {"broken": {"Hf–O": 4, "La–O": 9}, "made": {"Hf–O": 1, "La–O": 7}}, "neighbours_Å": "O 1.74, O 1.79, O 1.83, O 1.90, O 2.55", "guest's_Bader_charge_e": 2.07, "cell's_moment_μB": 1.0, "guest's_Hirshfeld_moment_μB": 0.9, "highest_filled_level": {"over_the_film's_valence_edge_eV": 1.18, "share_on_the_guest": 0.69}, "lowest_empty_level": {"over_the_film's_valence_edge_eV": 2.28, "share_on_the_guest": 0.67}, "film's_strain_energy_eV": 12.31, "atoms_within_3.6_Å_of_the_guest_xyz": "O 0.94 0.85 1.19; O -1.57 0.46 -0.74; O 1.24 -1.28 -0.43; O -0.69 -1.11 1.38; O 1.06 1.60 -1.68; La 1.58 -1.39 2.30; La -2.76 0.08 1.48; La 2.86 1.52 -0.22; O -1.71 2.21 1.95; La -0.05 -2.66 -2.20; La -0.81 2.81 -1.93; O -1.42 -0.89 -3.08"}, "hops": [{"top_eV": 2.28, "top_is": "the highest point of a pull or a band, as no saddle converged", "neighbours_at_the_top_Å": "O 1.72, O 1.83, O 1.93, O 2.06, O 2.23", "next_site_eV": 0.71, "neighbours_there_Å": "O 1.73, O 1.86, O 1.92, O 1.95, O 1.96", "guest_moves_Å": 2.0, "film's_largest_move_Å": 1.3, "lesser_sites_passed": 1}, {"top_eV": 2.76, "neighbours_at_the_top_Å": "O 1.74, O 1.78, O 1.84, O 2.02, O 2.49", "next_site_eV": 1.1, "neighbours_there_Å": "O 1.76, O 1.79, O 1.80, O 1.80", "guest_moves_Å": 2.6, "film's_largest_move_Å": 1.3, "lesser_sites_passed": 3}, {"top_eV": 2.93, "neighbours_at_the_top_Å": "O 1.74, O 1.79, O 1.83, O 1.90, O 2.55", "next_site_eV": 0.83, "neighbours_there_Å": "O 1.75, O 1.76, O 1.81, O 1.83", "guest_moves_Å": 3.8, "film's_largest_move_Å": 1.9, "lesser_sites_passed": 6}, {"top_eV": 1.44, "neighbours_at_the_top_Å": "O 1.75, O 1.81, O 1.84, O 1.85", "next_site_eV": 0.01, "neighbours_there_Å": "O 1.75, O 1.80, O 1.90, O 1.95, O 2.07", "guest_moves_Å": 0.4, "film's_largest_move_Å": 2.1}, {"top_eV": 2.69, "neighbours_at_the_top_Å": "O 1.72, O 1.89, O 1.95, O 1.99, O 2.11, O 2.58", "next_site_eV": 1.24, "neighbours_there_Å": "O 1.71, O 1.80, O 1.94, O 1.95, O 2.08", "guest_moves_Å": 1.8, "film's_largest_move_Å": 2.2, "lesser_sites_passed": 1}, {"top_eV": 2.45, "neighbours_at_the_top_Å": "O 1.73, O 1.81, O 1.83, O 1.90, O 2.37", "next_site_eV": 2.35, "neighbours_there_Å": "O 1.69, O 1.87, O 1.97, O 1.97, O 2.02", "guest_moves_Å": 1.4, "film's_largest_move_Å": 1.4, "lesser_sites_passed": 2}], "film's_bonds_changed_at_the_end": {"broken": {"Hf–O": 1, "La–O": 4}, "made": {"Hf–O": 1, "La–O": 5}}, "lasting_change_in_the_film_eV": -0.08}}, "cell 2": {"search": "11 paths that a learned potential proposed, 316 pulls and 20 bands met 249 sites and 42 converged saddles, in 18,669 force calls, of which the last 4,767 gained little or nothing. It had gone on from a lower site that was found after it first ended.", "barrier_eV": {"r²SCAN": 4.51, "r²SCAN+rVV10": 4.57, "PBEsol": 3.7, "HSE06": 4.36, "DD-PBE0": 4.4}, "r²SCAN": {"lowest_site": {"film's_bonds_changed": {"broken": {"Hf–O": 1, "La–O": 21}, "made": {"Hf–O": 2, "La–O": 21}}, "neighbours_Å": "O 1.70, O 1.86, O 1.88, O 2.00, O 2.11", "guest's_Bader_charge_e": 2.1, "cell's_moment_μB": 1.0, "guest's_Hirshfeld_moment_μB": 0.92, "highest_filled_level": {"over_the_film's_valence_edge_eV": 0.92, "share_on_the_guest": 0.71}, "lowest_empty_level": {"over_the_film's_valence_edge_eV": 2.32, "share_on_the_guest": 0.69}, "film's_strain_energy_eV": 9.53, "atoms_within_3.6_Å_of_the_guest_xyz": "O 0.68 0.10 1.56; O -1.26 1.35 -0.25; O -1.40 -1.22 0.25; O 1.00 -1.33 -1.10; O 1.10 1.31 -1.24; O -1.12 -0.25 -2.57; Hf -0.69 1.85 -2.30; Hf 2.57 -0.02 -1.90; O 3.18 -0.66 0.06; Hf 2.20 -2.51 0.09; Hf -2.48 -0.97 2.10; La -0.75 -2.73 -1.96; La -0.79 3.06 1.38"}, "highest_top": {"distance_from_the_lowest_site_Å": 2.4, "film's_bonds_changed_since_then": {"broken": {"Hf–O": 4, "La–O": 18}, "made": {"La–O": 22}}, "neighbours_Å": "O 1.67, O 1.72, O 1.81, O 1.99, La 2.86, La 2.99", "guest's_Bader_charge_e": 1.9, "cell's_moment_μB": 1.0, "guest's_Hirshfeld_moment_μB": 0.81, "highest_filled_level": {"over_the_film's_valence_edge_eV": 0.27, "share_on_the_guest": 0.6}, "lowest_empty_level": {"over_the_film's_valence_edge_eV": 1.81, "share_on_the_guest": 0.65}, "film's_strain_energy_eV": 10.73, "atoms_within_3.6_Å_of_the_guest_xyz": "O 0.85 -1.32 -0.57; O 0.08 1.35 -1.07; O -1.61 -0.70 0.45; O 0.10 0.24 1.97; Hf -0.33 -1.84 2.04; La 2.52 1.27 0.46; La -1.55 -1.26 -2.22; La -2.34 1.38 1.65; Hf 1.59 1.36 -2.74; O 1.57 -2.22 2.14"}, "hops": [{"top_eV": 4.51, "neighbours_at_the_top_Å": "O 1.67, O 1.72, O 1.81, O 1.99, La 2.86, La 2.99", "next_site_eV": 0.81, "neighbours_there_Å": "O 1.74, O 1.78, O 1.82, O 1.87", "guest_moves_Å": 4.1, "film's_largest_move_Å": 2.6, "lesser_sites_passed": 6}, {"top_eV": 1.45, "neighbours_at_the_top_Å": "O 1.73, O 1.83, O 1.90, O 1.92, O 2.34", "next_site_eV": 0.68, "neighbours_there_Å": "O 1.68, O 1.88, O 1.89, O 2.01, O 2.09", "guest_moves_Å": 1.5, "film's_largest_move_Å": 1.4, "lesser_sites_passed": 2}, {"top_eV": 2.96, "neighbours_at_the_top_Å": "O 1.71, O 1.80, O 1.81, O 1.89, O 2.75", "next_site_eV": 1.1, "neighbours_there_Å": "O 1.77, O 1.79, O 1.85, O 1.87", "guest_moves_Å": 2.7, "film's_largest_move_Å": 1.9, "lesser_sites_passed": 9}, {"top_eV": 2.44, "neighbours_at_the_top_Å": "O 1.73, O 1.79, O 1.86, O 1.93, O 2.69", "next_site_eV": 1.12, "neighbours_there_Å": "O 1.72, O 1.92, O 1.97, O 1.98, O 2.01", "guest_moves_Å": 1.2, "film's_largest_move_Å": 1.7, "lesser_sites_passed": 3}, {"top_eV": 2.33, "neighbours_at_the_top_Å": "O 1.79, O 1.85, O 1.93, O 2.12, O 2.37, O 2.51", "next_site_eV": 0.81, "neighbours_there_Å": "O 1.76, O 1.83, O 1.83, O 1.99, O 2.09", "guest_moves_Å": 2.3, "film's_largest_move_Å": 1.7, "lesser_sites_passed": 3}, {"top_eV": 3.85, "neighbours_at_the_top_Å": "O 1.80, O 1.80, O 1.82, O 2.17, O 2.21, O 2.30", "next_site_eV": 1.25, "neighbours_there_Å": "O 1.69, O 1.89, O 1.91, O 1.91, O 2.01", "guest_moves_Å": 3.1, "film's_largest_move_Å": 1.4, "lesser_sites_passed": 2}], "film's_bonds_changed_at_the_end": {"broken": {"Hf–O": 1, "La–O": 20}, "made": {"Hf–O": 1, "La–O": 16}}, "lasting_change_in_the_film_eV": -0.52}}}, "run_times": ["further relaxations at one charge, in r²SCAN at the searches' cutoff, in our DFT code, 2 runs (111 atoms): 205 to 217 s each on one H100.", "a stretch of the search for hops, in r²SCAN at the searches' cutoff, in our DFT code, 6 runs (111 atoms): 1,088 to 1,843 s each on one H100.", "searches for saddles and their ends with a learned potential, and not DFT, 6 runs (111 atoms): 385 to 749 s each on one shared H100.", "saddles from proposed paths, in r²SCAN at the searches' cutoff, in our DFT code, 3 runs (111 atoms): 344 to 507 s each on one H100.", "single points in r²SCAN, with the search for lower states, in our DFT code, 9 runs (110 to 111 atoms): 141 to 1,496 s each on 8 vCPUs (AMD EPYC 9755).", "single points in r²SCAN, then r²SCAN+rVV10, then PBEsol, with the search for lower states, in our DFT code, 5 runs (111 atoms): 429 to 782 s each on 8 vCPUs (AMD EPYC 9755).", "single points in HSE06, then DD-PBE0, with the search for lower states, in our DFT code, 5 runs (111 atoms): 34 to 51 s each on one H100.", "relaxations of the film with the guest taken out, in r²SCAN at the searches' cutoff, in our DFT code, 3 runs (110 atoms): 644 to 1,834 s each on 4 vCPUs (AMD EPYC 9755).", "bands that could complete a lower chain, in r²SCAN at the searches' cutoff, in our DFT code (111 atoms): 142 s on one H100."]}